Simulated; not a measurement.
{"subject": "β-Ga₂O₃ with Si on 2.5% of the Ga sites (9.5×10²⁰ cm⁻³)", "series": ["Dopants on 2.5% of the Ga sites of β-Ga₂O₃ (9.5×10²⁰ cm⁻³)", "Si on Ga in β-Ga₂O₃"], "host": {"name": "β-Ga₂O₃", "space_group": "C2/m", "conventional_vectors_ang": {"a": [12.256, 0.0, 0.005], "b": [0.0, 3.04, 0.0], "c": [-1.389, 0.0, 5.641]}, "about": "Its lattice was relaxed beforehand in our DFT code, with r²SCAN.", "conduction_edge_at": "Γ", "valence_edge_at": "a point 0.70 Å⁻¹ from Γ"}, "cell": {"about": "One neutral dopant in a periodic cell with the undoped lattice, so the dopants form an ordered array, all of them substitutional, with no pairs, clusters or compensating defects. It doesn't show whether so much can be dissolved, or how much of it would be active in a real sample. In particular, one neutral dopant can't form a negative DX centre by taking another's electron.", "formula": "Ga39O60Si", "nearest_dopants_apart_ang": 10.6, "vectors_ang": [[4.74, 7.599, 5.643], [-4.74, 7.599, -5.643], [-2.777, 0.0, 11.282]]}, "structure": {"method": "r²SCAN in VASP 6.6.1 (our patched build), on a k-mesh of 3×3×3, through Γ, with our own optimiser. PBEsol first relaxed 12 starts with no symmetry in a cell of 60 atoms: the dopant on each of the 2 distinct sites, and on the best one or two, with its neighbours moved out or in, with a bond broken in either of two ways, and shaken. r²SCAN then relaxed the lowest few there, each with the symmetry that it nearly had, and the best once more with no symmetry and a bond stretched. The lowest, and up to three others that might be lower at this concentration, were then relaxed in this cell. A form with less symmetry is taken only if it's lower by about 0.03 eV. In r²SCAN, a dopant whose valence differs from the replaced atom's began with a moment, and unless one is given lost it, or was lower without it. A hybrid's own relaxation, which wasn't run, might trap a carrier that this leaves free.", "site": "Ga 4i, beside 4 O", "point_group": "m", "keeps_the_site's_symmetry": true, "dopant's_move_ang": 0.02, "bonds_ang": ["O 1.647", "O 1.653", "O 1.653", "O 1.659"], "the_replaced_atom's_bonds_ang": ["O 1.836", "O 1.841", "O 1.841", "O 1.869"], "atoms_near_the_dopant_ang": ["Si 0.000 0.000 0.000", "O 0.428 0.000 1.590", "O -0.895 1.366 -0.260", "O -0.895 -1.366 -0.260", "O 1.214 0.000 -1.132", "Ga 0.017 3.013 -0.017", "Ga 0.017 -3.013 -0.017", "Ga 3.210 0.000 -0.599", "O 2.861 1.528 0.536", "O 2.861 -1.528 0.536", "O -3.256 0.000 0.525", "Ga 0.114 1.537 2.917", "Ga 0.114 -1.537 2.917", "Ga -2.920 -1.498 -0.646", "Ga -2.920 1.498 -0.646", "O -2.730 0.000 -2.027", "O -0.406 -1.526 -3.028", "O -0.406 1.526 -3.028", "O -1.780 -1.517 2.580", "O -1.780 1.517 2.580", "Ga 1.494 1.559 -2.742", "Ga 1.494 -1.559 -2.742", "O 0.468 3.042 1.758", "O 0.468 -3.042 1.758", "O 1.330 3.033 -1.334", "O 1.330 -3.032 -1.335", "Ga -1.396 0.000 -3.343", "Ga -2.793 0.000 2.305", "O 3.347 1.487 -2.023", "O 3.347 -1.486 -2.023"]}, "lattice_strain": {"method": "r²SCAN in VASP 6.6.1 (our patched build): the doped cell's stress, less the undoped cell's and corrected for the plane waves' cutoff and the forces left on its atoms, over the host's stiffness. This is the strain that would free the cell, to first order, averaged over the dopant's orientations. It includes the free carriers' own effect. The bands below are at the undoped lattice, and the gap's further change is the undoped host's under this strain, in r²SCAN.", "known_error": "Against measured lattices, for 17 dopants in Si, Ge, diamond, GaAs, GaSb and two oxides, the median error in the strain over the dopants' density was 0.25 Å³, or 9%, with every sign right, which passed our check. In those oxides, Nb's in SrTiO₃ was 1% too large, and Sn's in In₂O₃ 37% too small. It has no layered host.", "mean_linear_strain_percent": 0.065, "by_axis_percent": {"along a": 0.262, "along b": -0.04, "normal to a and b": -0.027}, "linear_strain_over_the_dopants'_density_ang3": 0.69, "gap's_further_change_eV": -0.016}, "bands": {"method": "Each method is a self-consistent run in VASP 6.6.1 (our patched build) on the structure above, with a Gaussian smearing of 0.08 eV and no spin–orbit coupling. Our own script unfolds its orbitals by projecting them on the host's Bloch states. A doped cell's band edge is where most of the weight of the host's edge state has gone, so the dopant's own states may lie in the gap beyond it. Where the dopant splits degenerate states, an edge or valley is the mean of those that fold onto one k-point of the cell. Changes are from the same cell with no dopant, and an edge's own shift is against the mean potential at the cores of the host's atoms beyond the dopant's neighbours. A share on an atom is that of the weight within all the atoms' spheres. Carriers count as free where over half of their orbital (or 35%, if that gives a whole number of them) lies on the host's few states nearest the edge, or nearly all on its nearest dozen, and the edge itself holds some. Two filled orbitals that share one such state evenly count as one. The plane waves reach 430 eV, with the PAW files Ga_d_GW, O_GW and Si_GW. The undoped host's Fermi surface for that many carriers comes from fine k-meshes of its primitive cell, in the same method, at 0 K, and gives the rigid bands' values. The unfolded band's shift and slope at one pair of k-points then give the values with the dopant, and those with the same carriers in a uniform background in its place. Those points lie away from the array's Bragg planes, on HSE06's surface for the nearest of 0.5, 1, 2 or 3 carriers in the cell. An ordered array also slows an orbital just by mixing in the host's states that it folds nearby, as a random alloy wouldn't. So the slope is divided by that which the same mixture of up to 14 of the nearest would have in the rigid bands. The Fermi level and the edges keep the array's repulsion between those states, except among nearly level ones, whose mean is taken. The optical mass is ne²/ε₀ωp², with ωp unscreened, so a measured plasma edge lies lower by about √ε∞. It has no enhancement by phonons. None of these functionals has the carriers' dynamical screening, which narrows a real doped crystal's gap, and only the hybrid has part of their exchange. The absorption edge is the lowest vertical transition that the carriers don't block, whether or not it's allowed, with no excitons or band tails. The band that holds no carriers is taken to shift as its edge does. The array folds host states near the conduction edge onto each other, and the dopant's self-consistent potential mixes them. The scattering potential is the root-mean-square matrix element between those that first become nearly level, about 1.19 eV from the edge and 0.67 Å⁻¹ apart, times the cell's volume. Where a second band is nearly level at the same wavevector, the mean includes the element with it too, which may be zero by symmetry. In the Born approximation the rate of scattering between them goes as its square. It isn't a mobility, and says nothing of scattering between other states. It's left out where the dopant mixes them strongly with further levels.", "known_error": "The masses missed our check against measured plasma energies: for 10 pairs of host and dopant, HSE06's median error was 32%, and the meta-GGAs' 19 to 34%. In HSE06, Mo in In₂O₃ got no mass, and counts as a miss. P in Ge was within 1%, Sn in In₂O₃ about 10% too light, C in GaAs 45% too heavy, and Nb in SrTiO₃ 65% too light. Two labs' masses for Al in ZnO themselves differ by a factor of 1.8. The rise of the absorption edge, or of the Fermi level over the valence edge, missed our check: for 10 donors in oxides and GaN, HSE06's was always above the measured one, by a median of 0.24 eV, or 82%, and the meta-GGAs' by 0.23 to 0.29 eV. It had the right order in 39 of the 41 pairs of one lab's samples that differ by over 0.05 eV. The gap's narrowing by carriers missed our check: for Si in β-Ga₂O₃ and Zn in GaAs, HSE06 gave only about 12% of that inferred from measurements, and the meta-GGAs about 5%. In our tests on F in ZnO and Al in Si, a cutoff of 620 eV with finer grids moved the meta-GGAs' change of gap, Fermi level and mass by at most 1%. For Al in 54 atoms of Si, a finer k-mesh moved HSE06's by 3%, 1% and under 1%. The array's shape matters. For 147 dopants in two shapes of cell, scaled to one concentration, r²SCAN's change of gap differed by a median of 0.012 eV (28% of it), and for one in ten by over 0.04 eV, or more than its own size. Between two shapes of cell, for 120 donors and acceptors in r²SCAN, the dopant's effect on the Fermi level differed by a median of 0.006 eV (2% of its depth), and for one in ten by over 0.04 eV (9%). Its effect on the mass differed by under 4% of the mass for nine in ten.", "HSE06, a screened hybrid": {"k_mesh": "2×2×2, shifted off Γ", "spin": "It was run without spin.", "outcome": "Each dopant gives 1 free electron to the host's conduction band, or 9.5×10²⁰ cm⁻³.", "undoped_gap_eV": 4.151, "gap_change_eV": -0.107, "conduction_edge": {"shift_eV": -0.133, "weight_kept_percent": 99, "on_the_dopant_percent": 0.6}, "valence_edge": {"shift_eV": -0.027, "weight_kept_percent": 95, "on_the_dopant_percent": 0.0}, "free_electrons": {"with_the_dopant": {"fermi_level_above_the_conduction_edge_eV": 1.06, "fermi_level_above_the_valence_edge_eV": 5.104, "absorption_edge's_rise_eV": 0.963, "optical_mass_in_electron_masses": 0.406, "unscreened_plasma_energy_eV": 1.8}, "undoped_in_a_uniform_background": {"gap_change_eV": -0.108, "fermi_level_above_the_conduction_edge_eV": 1.071, "absorption_edge's_rise_eV": 0.973, "optical_mass_in_electron_masses": 0.403, "unscreened_plasma_energy_eV": 1.8}, "undoped_with_rigid_bands": {"fermi_level_above_the_conduction_edge_eV": 1.044, "absorption_edge's_rise_eV": 1.053, "optical_mass_in_electron_masses": 0.412, "optical_mass_by_axis": {"along a": 0.423, "along b": 0.41, "normal to a and b": 0.404}, "unscreened_plasma_energy_eV": 1.78, "states_at_the_fermi_level_per_eV_cm3": 1.7e+21}}, "band_at_the_fermi_surface": {"slope_over_the_undoped_band's": 1.02, "with_only_the_seven_nearest_put_down_to_the_array": 1.02, "with_the_array's_own_slowing": 1.01, "weight_kept_percent": 99, "on_the_dopant_percent": 0.5, "on_the_replaced_atom_when_undoped_percent": 1.2}, "scattering_potential_for_electrons_eV_ang3": 4.0}, "r²SCAN, a meta-GGA": {"k_mesh": "3×3×3, through Γ", "spin": "It was run without spin.", "outcome": "Each dopant gives 1 free electron to the host's conduction band, or 9.5×10²⁰ cm⁻³.", "undoped_gap_eV": 2.964, "gap_change_eV": -0.011, "conduction_edge": {"shift_eV": -0.037, "weight_kept_percent": 99, "on_the_dopant_percent": 0.6}, "valence_edge": {"shift_eV": -0.026, "weight_kept_percent": 95, "on_the_dopant_percent": 0.0}, "free_electrons": {"with_the_dopant": {"fermi_level_above_the_conduction_edge_eV": 1.034, "fermi_level_above_the_valence_edge_eV": 3.987, "absorption_edge's_rise_eV": 1.026, "optical_mass_in_electron_masses": 0.428, "unscreened_plasma_energy_eV": 1.75}, "undoped_in_a_uniform_background": {"gap_change_eV": -0.012, "fermi_level_above_the_conduction_edge_eV": 1.046, "absorption_edge's_rise_eV": 1.036, "optical_mass_in_electron_masses": 0.425, "unscreened_plasma_energy_eV": 1.76}, "undoped_with_rigid_bands": {"fermi_level_above_the_conduction_edge_eV": 1.043, "absorption_edge's_rise_eV": 1.045, "optical_mass_in_electron_masses": 0.425, "optical_mass_by_axis": {"along a": 0.436, "along b": 0.424, "normal to a and b": 0.416}, "unscreened_plasma_energy_eV": 1.76, "states_at_the_fermi_level_per_eV_cm3": 1.7e+21}, "rigid_bands'_change_with_spin_orbit_coupling": {"fermi_level's_depth_eV": 0.0, "optical_mass_percent": 0}}, "band_at_the_fermi_surface": {"slope_over_the_undoped_band's": 0.99, "with_only_the_seven_nearest_put_down_to_the_array": 0.99, "with_the_array's_own_slowing": 0.99, "weight_kept_percent": 99, "on_the_dopant_percent": 0.5, "on_the_replaced_atom_when_undoped_percent": 1.2}}, "TASK, a meta-GGA made for band gaps": {"k_mesh": "3×3×3, through Γ", "spin": "It was run without spin.", "outcome": "Each dopant gives 1 free electron to the host's conduction band, or 9.5×10²⁰ cm⁻³.", "undoped_gap_eV": 4.059, "gap_change_eV": -0.029, "conduction_edge": {"shift_eV": -0.054, "weight_kept_percent": 99, "on_the_dopant_percent": 0.5}, "valence_edge": {"shift_eV": -0.025, "weight_kept_percent": 95, "on_the_dopant_percent": 0.0}, "free_electrons": {"with_the_dopant": {"fermi_level_above_the_conduction_edge_eV": 0.964, "fermi_level_above_the_valence_edge_eV": 4.994, "absorption_edge's_rise_eV": 0.939, "optical_mass_in_electron_masses": 0.44, "unscreened_plasma_energy_eV": 1.73}, "undoped_in_a_uniform_background": {"gap_change_eV": -0.034, "fermi_level_above_the_conduction_edge_eV": 0.976, "absorption_edge's_rise_eV": 0.945, "optical_mass_in_electron_masses": 0.437, "unscreened_plasma_energy_eV": 1.73}, "undoped_with_rigid_bands": {"fermi_level_above_the_conduction_edge_eV": 0.971, "absorption_edge's_rise_eV": 0.974, "optical_mass_in_electron_masses": 0.438, "optical_mass_by_axis": {"along a": 0.456, "along b": 0.433, "normal to a and b": 0.427}, "unscreened_plasma_energy_eV": 1.73, "states_at_the_fermi_level_per_eV_cm3": 1.8e+21}}, "band_at_the_fermi_surface": {"slope_over_the_undoped_band's": 0.99, "with_only_the_seven_nearest_put_down_to_the_array": 0.99, "with_the_array's_own_slowing": 0.99, "weight_kept_percent": 99, "on_the_dopant_percent": 0.4, "on_the_replaced_atom_when_undoped_percent": 1.3}}, "LAK, a meta-GGA made for gaps and bonding": {"k_mesh": "3×3×3, through Γ", "spin": "It was run without spin.", "outcome": "Each dopant gives 1 free electron to the host's conduction band, or 9.5×10²⁰ cm⁻³.", "undoped_gap_eV": 3.245, "gap_change_eV": -0.009, "conduction_edge": {"shift_eV": -0.034, "weight_kept_percent": 99, "on_the_dopant_percent": 0.6}, "valence_edge": {"shift_eV": -0.025, "weight_kept_percent": 95, "on_the_dopant_percent": 0.0}, "free_electrons": {"with_the_dopant": {"fermi_level_above_the_conduction_edge_eV": 1.015, "fermi_level_above_the_valence_edge_eV": 4.251, "absorption_edge's_rise_eV": 1.008, "optical_mass_in_electron_masses": 0.429, "unscreened_plasma_energy_eV": 1.75}, "undoped_in_a_uniform_background": {"gap_change_eV": -0.005, "fermi_level_above_the_conduction_edge_eV": 1.026, "absorption_edge's_rise_eV": 1.023, "optical_mass_in_electron_masses": 0.426, "unscreened_plasma_energy_eV": 1.75}, "undoped_with_rigid_bands": {"fermi_level_above_the_conduction_edge_eV": 1.024, "absorption_edge's_rise_eV": 1.026, "optical_mass_in_electron_masses": 0.427, "optical_mass_by_axis": {"along a": 0.436, "along b": 0.425, "normal to a and b": 0.419}, "unscreened_plasma_energy_eV": 1.75, "states_at_the_fermi_level_per_eV_cm3": 1.7e+21}}, "band_at_the_fermi_surface": {"slope_over_the_undoped_band's": 0.99, "with_only_the_seven_nearest_put_down_to_the_array": 0.99, "with_the_array's_own_slowing": 0.99, "weight_kept_percent": 99, "on_the_dopant_percent": 0.5, "on_the_replaced_atom_when_undoped_percent": 1.2}, "scattering_potential_for_electrons_eV_ang3": 2.0}, "agreement": "The methods agree on the number of free carriers. At the undoped lattice the gap narrows in HSE06, r²SCAN and TASK, and changes by no more than 0.01 eV in LAK. Against the rigid bands', the optical mass changes by no more than 8% in HSE06, r²SCAN, TASK and LAK."}, "run_times": ["PBEsol relaxation of a doped cell in VASP, 12 runs (60 atoms): 143 to 570 s each on 8 vCPUs (AMD EPYC).", "r²SCAN relaxation of a doped cell in VASP, 7 runs (60 to 100 atoms): 807 to 3,384 s each on 32 vCPUs (AMD EPYC, Intel Xeon).", "r²SCAN bands of the doped cell in VASP (100 atoms): 1,584 s on 32 vCPUs (AMD EPYC).", "r²SCAN bands of the undoped cell in VASP (100 atoms): 1,295 s on 32 vCPUs (AMD EPYC).", "r²SCAN bands of the undoped cell with carriers in a uniform background in VASP (100 atoms): 778 s on 32 vCPUs (Intel Xeon).", "TASK bands of the doped cell in VASP (100 atoms): 1,275 s on 32 vCPUs (AMD EPYC).", "TASK bands of the undoped cell in VASP (100 atoms): 990 s on 32 vCPUs (AMD EPYC).", "TASK bands of the undoped cell with carriers in a uniform background in VASP (100 atoms): 1,483 s on 32 vCPUs (AMD EPYC).", "LAK bands of the doped cell in VASP (100 atoms): 1,665 s on 32 vCPUs (AMD EPYC).", "LAK bands of the undoped cell in VASP (100 atoms): 1,536 s on 32 vCPUs (AMD EPYC).", "LAK bands of the undoped cell with carriers in a uniform background in VASP (100 atoms): 1,179 s on 32 vCPUs (AMD EPYC).", "HSE06 bands of the doped cell in VASP (100 atoms): 15,780 s on 32 vCPUs (AMD EPYC).", "HSE06 bands of the undoped cell in VASP (100 atoms): 15,201 s on 32 vCPUs (AMD EPYC).", "HSE06 bands of the undoped cell with carriers in a uniform background in VASP (100 atoms): 10,836 s on 32 vCPUs (AMD EPYC).", "r²SCAN stress of the doped cell in VASP (100 atoms): 1,383 s on 32 vCPUs (AMD EPYC).", "r²SCAN stress of the undoped cell in VASP (100 atoms): 1,698 s on 32 vCPUs (AMD EPYC)."]}